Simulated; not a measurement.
{"formula": "HfTiO4", "space_group": "I-4m2", "property": "point defect", "of": {"defect": "O vacancy", "site": ["O", "4e", 0, 0, 0.2131]}, "method": {"name": "DD-RSH-CAM supercell at one k-point, with the atoms held where r²SCAN left them after a search in PBEsol, and corrected for its size", "program": "Our DFT code for the hybrid's energies, with VASP 6.6.1 for the search and the defect's orbitals, our DFT code for the band gap and the permittivities, and pydefect 0.10.1 for the correction", "known_error": "Seven anion vacancies' levels were 0.2 eV from measured ones on average. Those checks against measurement, and any on this hybrid's levels in the notes, took its energies from VASP, and weren't repeated with our DFT code's, which are used here."}, "notes": ["Charges from +2 to 0 were calculated, in a supercell of 54 atoms whose images lie 9.7 Å apart. There, at one mean-value k-point, away from Γ, VASP relaxed six defect structures with PBEsol, and then, with r²SCAN, the best at each charge that the defect held. A relaxation stops, often at its first step in the second functional, once it is predicted to gain under 4 meV more in the first or 8 meV in the second, and that gain is counted. One that runs out of steps may have up to 50 meV left. The size correction (after Kumagai and Oba) uses a static permittivity taken as 16 to over 200 by axis. In our DFT code's perturbation theory with r²SCAN a polar vibration is imaginary, at 131i cm⁻¹, so the crystal has no static permittivity of its own, and that vibration is taken as real and very soft. Of two sites it is on the one that is lowest at a charge of +2, by 0.89 eV in PBEsol. Its other charges were started only there, and on another site its levels may differ.", "The remaining notes are on the crystal's structure and ground state.", "The gap in r²SCAN is typically 20 to 30% too narrow, by our tests."], "caution": "Some of these results are doubtful; see the notes after them.", "values": {"host_band_gap_eV": 5.02, "stable_charges": [2, 1, 0], "further_charges_may_be_stable": true, "transition_levels": [{"charges": "+2/+1", "above_valence_band_eV": 4.08, "below_conduction_band_eV": 0.95}, {"charges": "+1/0", "above_valence_band_eV": null, "below_conduction_band_eV": null}]}, "structure": {"cell": {"a": 3.889, "c": 10.081}, "sites": [["Hf", "2a", 0, 0, 0], ["Ti", "2c", 0, 0.5, 0.25], ["O", "4e", 0, 0, 0.2131], ["O", "4f", 0, 0.5, 0.0546]], "relaxed_in": "r²SCAN", "starting_structure": "a calculated one from the Open Quantum Materials Database"}, "ground_state": {"method": "r²SCAN", "program": "our DFT code", "energy_above_hull_meV_per_atom": 46, "magnetic_order": "none"}, "notes_on_the_results": {"notes": ["By its imaginary polar vibration the perfect crystal would distort at 0 K, and these numbers are for the undistorted form.", "VASP then ran DD-RSH-CAM on two of the defect's structures and on the perfect cell, with the atoms held. Those are the states that were stable in r²SCAN or might become so, and the hybrid hasn't tested any other charge. The valence-band top is the perfect cell's highest level, moved by r²SCAN's step from its k-point to the true top, and the gap of 5.0 eV is DD-RSH-CAM's by our DFT code. These values leave out spin–orbit coupling, which hardly changes the ground state's gap. DD-RSH-CAM's share of exact exchange falls from 100% at short range to 20% at long range, which is the inverse of the crystal's electronic permittivity, and is half way between at 0.3 Å. Where a band edge is made of d levels whose shell isn't full, DD-RSH-CAM's gap can be far too wide: by 1 to 3 eV in the monoxides from MnO to NiO (Liu et al., 2020, J. Phys.: Condens. Matter 32, 015502). In our tests it is 0.7 eV too wide in TiO₂, whose shell is empty, and in LiCoO₂, whose cobalt has no moment, it is 6.5 eV where HSE06 gives 4.2. Our DFT code then ran each of VASP's DD-RSH-CAM supercells again, with its own PAW files, starting from VASP's spins, and sought no other spin. The hybrid's energies and forces, the potentials for its size corrections and the perfect cell's levels are all our DFT code's. VASP's runs give only the shapes and heights of the defect's orbitals, which decide whether a state counts, and the atoms' shares of the spin.", "As the Fermi level rises through the gap, the defect's charge goes from +2 to +1, then 0. (+2/+1) lies 4.08 eV above the valence-band top and 0.95 eV below the conduction-band bottom. (+1/0) isn't settled: at a charge of 0, a further electron may well be held like the one before it, but this method can't show by how much. It isn't known whether the defect can turn negative.", "Counting from the valence-band top, the study from r²SCAN's energies, in HSE06's gap of 3.8 eV, has (+2/+1) at 3.48 eV; (+1/0) not settled. That puts (+2/+1) 0.28 eV below HSE06's conduction-band bottom. That study's energy at a charge of +1 isn't plain r²SCAN's, whose self-interaction tends to spread a carrier. The trapped electron's energy is taken from its orbital, as calculated in the same structure without that carrier.", "At a charge of +2, its 2 nearest Ti (at first 1.98 Å away) move about 0.3 Å outwards, and its nearest Hf (at first 2.15 Å away) moves about 0.2 Å outwards. At a charge of +1, with one unpaired electron and 94% of the atoms' spin on one Ti, its 2 nearest Ti (at first 1.98 Å away) move about 0.2 Å outwards, and its nearest Hf (at first 2.15 Å away) moves about 0.2 Å outwards.", "At a charge of +1, DD-RSH-CAM leaves a force of 0.9 eV/Å, net of any in the perfect cell, on an atom, so that state might gain up to some tenths of an eV by relaxing.", "The remaining notes are on the crystal's structure and ground state.", "Another structure of this formula, one from the Materials Project in space group P1, lies 17 meV per atom below the crystal."]}, "run_times": {"this_property": ["Our DFT code, r²SCAN DFPT permittivity and Born charges with their ground state (6 atoms, 200 k-points, further k-points of its own for the field's response): 15 s on 4 vCPUs (AMD EPYC).", "Our DFT code, RPA@r²SCAN dielectric matrix at one q-point with its ground state (6 atoms, 9 k-points, 684 empty bands, 150 eV screening cutoff): 8 s on 4 vCPUs (AMD EPYC).", "Our DFT code, DD-RSH-CAM single point (6 atoms, 147 k-points): 21 s on 16 vCPUs (AMD EPYC).", "Our DFT code, DD-RSH-CAM's screened stand-in single point with band energies (6 atoms, 147 k-points, bands at 4 k-points): 37 s on 16 vCPUs (AMD EPYC).", "Our DFT code, r²SCAN single point (6 atoms, 147 k-points): 5 s on 4 vCPUs (AMD EPYC).", "Our DFT code, HSE06 single point with band energies (6 atoms, 147 k-points, bands at 4 k-points): 56 s on 16 vCPUs (AMD EPYC).", "Our DFT code, r²SCAN single point with band energies (6 atoms, 243 k-points, bands at 4 k-points): 6 s on 4 vCPUs (AMD EPYC).", "Our DFT code, r²SCAN DFPT Γ-point phonons, permittivity and Born charges with their ground state (6 atoms, 200 k-points, further k-points of its own for the field's response): 29 s on 4 vCPUs (AMD EPYC).", "pydefect, finite-size charge corrections, 12 runs: 2 to 8 s each on 4 vCPUs, summing to 39 s.", "Our DFT code, DD-RSH-CAM single point of a supercell, 3 runs (1 k-point): from 6.1 min (53 atoms, spin-polarised) to 8.4 min (53 atoms) on 4 vCPUs (Intel Xeon), summing to 21 min.", "Its runs, timed or not, include those on the perfect crystal, and the semilocal search for the defect's structures."]}}